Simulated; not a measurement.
{"formula": "TiGe2O6", "space_group": "C2/c", "property": "point defect", "of": {"defect": "V on Ti's site"}, "method": {"name": "HSE06 supercell at one k-point, with the atoms held where r²SCAN left them after a search in PBEsol, and corrected for its size", "program": "VASP 6.6.1, with our DFT code for the band gap and the permittivities, and pydefect 0.10.1 for the correction", "known_error": "Twelve levels of V to Ni in five semiconductors, none an oxide or halide, lay 0.2 eV too near the valence band on average and up to 0.75."}, "notes": ["Charges from +1 to −3 were calculated, in a supercell of 72 atoms whose images lie 10.0 Å apart. There, at one mean-value k-point, away from Γ, VASP relaxed 27 defect structures with PBEsol, and then, with r²SCAN, the best at each charge that the defect held. A relaxation stops, often at its first step in the second functional, once it is predicted to gain under 4 meV more in the first or 8 meV in the second, and that gain is counted. One that runs out of steps may have up to 50 meV left. The size correction (after Kumagai and Oba) uses a static permittivity of 9.3 to 13.0 by axis.", "VASP then ran HSE06 on four of the defect's structures and on the perfect cell, with the atoms held. Those are the states that were stable in r²SCAN or might become so, with any other spin that lay lowest in PBEsol but that neither of the two could hold, and the hybrid hasn't tested any other charge. The valence-band top is the perfect cell's highest level, moved by r²SCAN's step from its k-point to the true top, and the gap of 5.1 eV is HSE06's by our DFT code.", "Only the nearest neighbours are listed, so longer bonds may be left out.", "In such a compound of Ti, HSE06's gap may be too wide as well as too narrow, and the levels' depths err with it.", "The remaining notes are on the crystal's structure and ground state.", "In a wide-gap oxide of Ti, V, Nb, Ta, Mo or W, the gap in r²SCAN is typically 0 to 15% below the measured edge of absorption, by our tests."], "caution": "Some of these results are doubtful; see the notes after them.", "structure": {"cell": {"a": 9.969, "b": 8.89, "c": 5.554, "beta": 109.84}, "sites": [["Ti", "4e", 0, 0.1019, 0.25], ["Ge", "8f", 0.2049, 0.4139, 0.2572], ["O", "8f", 0.1075, 0.0681, 0.6251], ["O", "8f", 0.1346, 0.5232, 0.4444], ["O", "8f", 0.1418, 0.23, 0.2448]], "relaxed_in": "r²SCAN", "starting_structure": "a calculated one from the Materials Project"}, "values": {"host_band_gap_eV": 5.13, "stable_charges": [1, 0, -1], "transition_levels": [{"charges": "+1/0", "above_valence_band_eV": 2.18, "below_conduction_band_eV": 2.94}, {"charges": "0/-1", "above_valence_band_eV": 3.26, "below_conduction_band_eV": 1.87}]}, "ground_state": {"method": "r²SCAN", "program": "our DFT code", "energy_above_hull_meV_per_atom": 51, "magnetic_order": "none"}, "notes_on_the_results": {"notes": ["As the Fermi level rises through the gap, the defect's charge goes from +1 to 0, then −1. (+1/0) lies 2.18 eV above the valence-band top and 2.94 eV below the conduction-band bottom. (0/−1) lies 3.26 eV above the valence-band top and 1.87 eV below the conduction-band bottom.", "Counting from the valence-band top, the study from r²SCAN's energies, in the same gap, has (+1/0) at 2.69 eV; (0/−1) at 3.65 eV.", "At a charge of +1, it has 6 O at 1.75 to 2.04 Å, where Ti had 6 O at 1.82 to 2.10 Å. At a charge of 0, with one unpaired electron and 88% of the atoms' spin on one V, it has 6 O at 1.75 to 2.08 Å, where Ti had 6 O at 1.82 to 2.10 Å. At a charge of −1, with two unpaired electrons and 95% of the atoms' spin on one V, it has 6 O at 1.89 to 2.12 Å, where Ti had 6 O at 1.82 to 2.10 Å.", "At a charge of −2, HSE06 leaves a force of 1.5 eV/Å, net of any in the perfect cell, on an atom of a localised state that misses being stable by 0.18 eV, so that state might gain up to some tenths of an eV by relaxing.", "At a charge of −2 at least one starting structure didn't settle, or rearranged the whole cell, and is left out. Where V has a partly filled d or f shell, its levels are less sure, since its structures and spins come from semilocal functionals, and a hybrid too can misplace such a shell.", "The remaining notes are on the crystal's structure and ground state.", "The crystal's relaxation moved far from the starting structure."]}, "run_times": {"this_property": ["Our DFT code, r²SCAN single point (18 atoms, 36 k-points): 6 s on 4 vCPUs (AMD EPYC).", "Our DFT code, HSE06 single point with band energies (18 atoms, 30 k-points, bands at 3 k-points): 42 s on 16 vCPUs (AMD EPYC).", "Our DFT code, r²SCAN single point with band energies (18 atoms, 90 k-points, bands at 4 k-points): 39 s on 4 vCPUs (AMD EPYC 7R43).", "Our DFT code, r²SCAN DFPT Γ-point phonons, permittivity and Born charges with their ground state (18 atoms, 36 k-points, further k-points of its own for the field's response): 60 s on 16 vCPUs (Intel Xeon).", "pydefect, finite-size charge corrections, 30 runs: 1 to 3 s each on 4 vCPUs, summing to 69 s.", "Its runs, timed or not, include those on the perfect crystal, and the semilocal search for the defect's structures."]}}